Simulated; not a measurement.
{"formula": "KBiSnBr6", "space_group": "P4_2nm", "property": "orbital make-up of the electronic states", "method": {"name": "r²SCAN+rVV10, with Löwdin's projections of the states", "program": "our DFT code", "known_error": "In our tests on 61 crystals, our DFT code and VASP agreed within 0.05 eV on a centre and 1 point on a share nine times in ten, but another choice of orbitals often changes a share by 10 to 60% of itself, and typically moves a centre by 0.1 eV, or by 0.3 for an early metal's d and 0.7 for a metal's p."}, "notes": ["Our DFT code projects the states on free atoms' orbitals, made orthogonal by Löwdin's method, and our own script averages over energy, so counts and shares are approximate.", "A shell's centre is the mean energy of the middle 80% of its filled states, over all its element's atoms, and its marks are the means around their 10% and 90% points. Its count includes its share of the bonds, so a formally empty shell has one too.", "Energies are from the valence-band top, and states are counted down to −17 eV. A shell may have gaps between its marks, so its centre is a mean and needn't be a level. Weight in a distant band can pull a mark far out, and the centre too.", "The shares of the highest filled and the lowest empty state are means over any states that are degenerate with them. Those within 0.3 eV can differ, since a flatter band nearby can outweigh that state.", "The rest of the states lies in shells that aren't named, such as most elements' outer s, or in no orbital, as between the atoms. Most metals' empty p shells aren't projected on, so their neighbours' counts and shares take in part of that weight.", "These states are calculated without spin–orbit coupling, which would split Bi 6p, Br 4p and Sn 5p.", "The remaining notes are on the crystal's structure and ground state.", "Without spin–orbit coupling, the gap in r²SCAN+rVV10 of a compound of Pb, Bi or Po can be far wider than the real one, as it is in PbTe and Bi₂Te₃.", "With spin–orbit coupling a gap in r²SCAN+rVV10 is usually too narrow, so it needn't be nearer the real one than the gap without."], "structure": {"cell": {"a": 7.101, "c": 13.308}, "sites": [["K", "2a", 0, 0, 0], ["Bi", "2a", 0, 0, 0.3334], ["Sn", "2a", 0, 0, 0.6685], ["Br", "4c", 0.1856, 0.1856, 0.4993], ["Br", "4c", 0.2053, 0.2053, 0.184], ["Br", "4c", 0.2158, 0.2158, 0.8235]], "relaxed_in": "r²SCAN+rVV10", "starting_structure": "a calculated one from the Alexandria database"}, "values": {"filled_shells": {"K 3p": {"electrons_per_atom": 6.0, "centre_eV": -12.76, "lower_mark_eV": -12.8, "upper_mark_eV": -12.7}, "Bi 6s": {"electrons_per_atom": 2.0, "centre_eV": -10.22, "lower_mark_eV": -13.4, "upper_mark_eV": -3.9}, "Bi 6p": {"electrons_per_atom": 2.0, "centre_eV": null, "lower_mark_eV": null, "upper_mark_eV": -2.9}, "Sn 5s": {"electrons_per_atom": 1.9, "centre_eV": -5.12, "lower_mark_eV": -7.4, "upper_mark_eV": -0.4}, "Sn 5p": {"electrons_per_atom": 1.4, "centre_eV": null, "lower_mark_eV": null, "upper_mark_eV": -2.4}, "Br 4p": {"electrons_per_atom": 5.4, "centre_eV": -2.21, "lower_mark_eV": -4.0, "upper_mark_eV": -1.3}}, "shares_within_0.3_eV_of_the_valence_band_top_percent": {"Br 4p": 68, "Sn 5s": 25, "Bi 6s": 4, "Bi 6p": 2, "the rest": 2}, "shares_within_0.3_eV_of_the_conduction_band_bottom_percent": {"Bi 6p": 43, "Sn 5p": 27, "Br 4p": 18, "the rest": 11}, "shares_of_the_highest_filled_state_percent": {"Br 4p": 68, "Sn 5s": 23, "Bi 6s": 6, "Bi 6p": 1, "the rest": 2}, "shares_of_the_lowest_empty_state_percent": {"Bi 6p": 43, "Sn 5p": 31, "Br 4p": 16, "Sn 5s": 1, "the rest": 9}}, "ground_state": {"method": "r²SCAN+rVV10", "program": "our DFT code", "energy_above_hull_meV_per_atom": 62, "magnetic_order": "none"}, "notes_on_the_results": {"notes": ["Part of Bi 6p lies far down, among the s bands, which pull its lower mark down to −13.3 eV, and can pull its centre too, which comes out at −4.70 eV, so neither is given as a value.", "Part of Sn 5p lies far down, among the s bands, which pull its lower mark down to −14.6 eV, and can pull its centre too, which comes out at −4.51 eV, so neither is given as a value.", "The highest energy at which K 3p holds most of the states is −12.74 eV, and the next band begins 2.10 eV above that."]}, "run_times": {"this_property": ["Our DFT code, r²SCAN+rVV10 single point with density of states (18 atoms, 48 k-points, 320-point k-mesh for the density of states): 2.0 min on 16 vCPUs (Intel Xeon)."]}}